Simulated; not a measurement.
{"formula": "TbSF", "space_group": "P4/nmm", "property": "Seebeck coefficient against doping and temperature", "of": {"carriers": "holes"}, "method": {"name": "Boltzmann equation at a constant relaxation time, on HSE06's bands without spin–orbit coupling, as our own script fitted them to its levels and r²SCAN's", "program": "Our DFT code and BoltzTraP2 26.3.1", "known_error": "In our only tests with gaps over 1 eV in r²SCAN, on three oxides and TiCoSb, whose gaps reach 2.2 eV, it fell short of all 14 measured coefficients, typically by a third. Those tests were with spin–orbit coupling."}, "notes": ["BoltzTraP2 interpolated the bands from 189 k-points that symmetry leaves distinct, and misses further points near the edges by about 3 meV.", "Each mass is that of one parabolic band with as many holes and the same conductivity or Seebeck coefficient.", "While one sign of carrier conducts, the coefficient depends on how the relaxation time changes with energy, and not on its length. The second set of values has scattering in proportion to the density of states, which in doped crystals missed measurements by more, nearly always falling short, and sometimes had the wrong sign.", "The highest power factor is sought among the dopings of 10¹⁷ to 10²¹ per cm³ that give the coefficient the carriers' own sign, and leave the Fermi level within 0.5 eV of the gap.", "Doping only moves the Fermi level in the static crystal's bands, which is crude at 10²¹ per cm³. Phonon drag and polarons are left out, and whether the crystal can be so doped or so heated isn't calculated.", "The remaining notes are on the crystal's structure and ground state.", "Tb is calculated as trivalent, with its 4f electrons held in the core, so their moment and levels are left out. Its PAW file is pslibrary's, regenerated with an added f projector that was set by agreement with VASP.", "Tb's filled 4f level can really lie above the anions' bands, and narrow the gap greatly.", "The gap in r²SCAN is typically 20 to 30% too narrow, by our tests."], "caution": "Some of these results are doubtful; see the notes after them.", "values": {"net_doping_per_cm3": [1e+18, 1e+19, 1e+20, 1e+21], "seebeck_coefficient_microvolt_per_K": {"300 K": [572, 374, 186, 35], "600 K": [649, 451, 255, 86], "900 K": [701, 503, 307, 134]}, "seebeck_coefficient_with_scattering_by_density_of_states_microvolt_per_K": {"300 K": [521, 325, 152, -13], "600 K": [608, 410, 216, 22], "900 K": [648, 450, 253, 61]}, "seebeck_coefficient_by_axis_microvolt_per_K": {"a": {"300 K": [572, 375, 187, 31], "600 K": [648, 450, 253, 81], "900 K": [698, 500, 304, 129]}, "c": {"300 K": [528, 330, 143, 178], "600 K": [697, 500, 320, 205], "900 K": [794, 597, 403, 215]}}, "conductivity_over_relaxation_time_1e18_per_ohm_m_s": {"300 K": [0.046, 0.46, 4.6, 38], "600 K": [0.043, 0.43, 4.2, 33], "900 K": [0.036, 0.36, 3.6, 29]}, "conductivity_over_relaxation_time_by_axis_1e18_per_ohm_m_s": {"a": {"300 K": [0.068, 0.68, 6.8, 56], "600 K": [0.063, 0.63, 6.2, 48], "900 K": [0.053, 0.53, 5.2, 41]}, "c": {"300 K": [0.0033, 0.032, 0.27, 2.7], "600 K": [0.0027, 0.027, 0.27, 3.9], "900 K": [0.0033, 0.033, 0.34, 4.2]}}, "fermi_level_below_the_valence_band_top_eV": {"300 K": [-0.1, -0.04, 0.03, 0.2], "600 K": [-0.27, -0.15, -0.02, 0.17], "900 K": [-0.45, -0.28, -0.09, 0.14]}, "conductivity_mass_in_electron_masses": {"300 K": [0.61, 0.61, 0.61, 0.74], "600 K": [0.65, 0.66, 0.67, 0.85], "900 K": [0.77, 0.77, 0.79, 0.98]}, "seebeck_mass_in_electron_masses": {"300 K": [1.8, 1.8, 1.8, 1.2], "600 K": [1.7, 1.7, 1.6, 1.5], "900 K": [1.7, 1.7, 1.7, 1.7]}, "highest_power_factor_over_relaxation_time_1e10_W_per_m_K2_s": {"300 K": 17, "600 K": 33, "900 K": 52}, "doping_at_that_power_factor_per_cm3": {"300 K": 2e+20, "600 K": 3e+20, "900 K": 7e+20}, "seebeck_coefficient_at_that_power_factor_microvolt_per_K": {"300 K": 148, "600 K": 167, "900 K": 160}, "gap_of_these_bands_eV": 2.17}, "structure": {"origin_choice": 2, "cell": {"a": 3.791, "c": 6.813}, "sites": [["Tb", "2c", 0.25, 0.25, 0.2265], ["S", "2c", 0.25, 0.25, 0.6459], ["F", "2a", 0.75, 0.25, 0]], "relaxed_in": "r²SCAN", "starting_structure": "a measured one from the Crystallography Open Database"}, "ground_state": {"method": "r²SCAN", "program": "our DFT code", "energy_above_hull_meV_per_atom": 0, "magnetic_order_without_4f_moments": "none"}, "notes_on_the_results": {"notes": ["The bands are r²SCAN's, corrected by a fit to HSE06's own levels at 60 k-points. Near the edges the fit misses a point that is left out of it by about 7 meV, on average.", "The bands have a gap of 2.17 eV, against a gap of 1.68 eV in r²SCAN. The 4f electrons of Tb are held in the core. That leaves out their moments, which would scatter the carriers, and their levels, which may lie in the gap and trap them.", "Within 0.3 eV of their top, the valence bands have maxima at Γ (one valley, shared by 2 bands) and at a point near k = (0.07, 0, 0.03) (one valley, 0.29 eV lower). Here k is in the reciprocal axes of the conventional cell. Valleys with a barrier of under 15 meV between them count as one.", "These bands leave out spin–orbit coupling, which our DFT code can't give with the PAW files that we made to hold 4f in the core. It would change the coefficient wherever it splits or moves a band's edge, and may well split the holes', which several bands share. In VASP's r²SCAN, the bands have a gap of 1.63 eV with it, and a gap of 1.71 eV without.", "The values without an axis are for grains of all orientations side by side. It can conduct under 5% as well along c as it does at best, so the coefficient there is of little use."]}, "run_times": {"this_property": ["Our DFT code, r²SCAN single point with band energies, 8 runs (6 atoms, 100 k-points): from 6 s (bands at 13 k-points) to 12 s (bands at 72 k-points) on 4 vCPUs (Intel Xeon), summing to 75 s.", "Gaussian-process model of a hybrid's correction to the bands, 3 runs: 1 s each on 4 vCPUs (AMD EPYC), summing to 3 s.", "Our DFT code, HSE06 single point with band energies, 2 runs (6 atoms, 75 k-points, light settings): 67 s (bands at 20 k-points) and 1.7 min (bands at 28 k-points) on 16 vCPUs (Intel Xeon).", "BoltzTraP2, band interpolation and Boltzmann transport (6 atoms, 5 bands, 189 irreducible k-points): 10 s on 4 vCPUs (AMD EPYC).", "BoltzTraP2, band interpolation and search for valleys (6 atoms, 5 bands, 189 irreducible k-points): 10 s on 4 vCPUs (AMD EPYC).", "Together these used 51 vCPU-minutes."]}}